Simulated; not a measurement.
{"title": "Selective deposition: Hf(NMe₂)₄ [tetrakis(dimethylamido)hafnium] on a layer of the inhibitor SiMe₃(NMe₂) [(dimethylamino)trimethylsilane] on bare CoSi₂(111), ending in a Si–Co–Si trilayer", "layer": {"each_molecule_binds_by": "SiMe₃(NMe₂) → SiC₅H₁₄N* + H*", "molecules_in_the_full_cell": 3, "molecules_per_nm2": 2.7, "note": "The layer is taken as given here, whether or not it would form and last at a process's temperature."}, "notation": "A star marks what is bound to the surface, and an inhibitor's group is written as its formula in square brackets.", "series": [{"series": "Selective deposition: Hf(NMe₂)₄ [tetrakis(dimethylamido)hafnium] on a layer of SiMe₃(NMe₂) [(dimethylamino)trimethylsilane] on each surface", "what_changes": "the surface"}, {"series": "Selective deposition: each precursor on a layer of SiMe₃(NMe₂) [(dimethylamino)trimethylsilane] on bare CoSi₂(111), ending in a Si–Co–Si trilayer", "what_changes": "the precursor"}, {"series": "Selective deposition: Hf(NMe₂)₄ [tetrakis(dimethylamido)hafnium] on a layer of each inhibitor on bare CoSi₂(111), ending in a Si–Co–Si trilayer", "what_changes": "the inhibitor"}], "method": {"slab": "The slab was cut from the bulk crystal, with 3 Si–Co–Si trilayers. The lowest is held at the bulk's places. Learned potentials proposed the layer's packing. For this record DFT relaxed all but the 27 held atoms of the slab's 147 (Co₂₇Si₅₇C₁₅H₄₅N₃), in a periodic cell of 11.26 by 11.26 Å at 120° (1.10 nm²) that is 32.5 Å high. Those atoms and that height are the full layer's.", "dft": "Plane-wave PAW DFT, with a cutoff of 510 eV (around which the plane waves fade out), a 3×3 mesh of k-points shifted from Γ by 0.5 and 0.5 of a step, Gaussian smearing of 0.2 eV and a dipole correction. Each gas is one molecule in a box, at the same cutoff. Structures were converged on r²SCAN+rVV10's own forces, to 0.05 eV/Å, or at worst 0.1, unless a doubt says otherwise, by our optimiser, in which a learned potential only chooses the next point. Each energy is then a single point with a search for lower electronic states, magnetic ones included. The values in optB88-vdW and rev-vdW-DF2 are such single points on r²SCAN+rVV10's structures, and not those methods' own minima or saddles.", "search": "The structures were proposed by the potential PET-MAD (PET-MAD-S 1.6, learned from r²SCAN without spin), with D3(BJ) added. For binding, the whole precursor was dropped on the layer from up to 32 starts, and the lowest were briefly annealed with the layer. A reaction's own start counts as bound too, unless the potential's way in to it has a hump that would hinder it. A lower start behind such a hump is noted, or listed as a reaction if it binds by over 1.8 eV. Each search's energies count from the lowest, in DFT, of a few forms of the layer alone, among them any lower one that it had itself made. These reactions were searched, unless a note says otherwise: the sort that is fastest on the clean face and up to two others, at the roomiest places that the layer leaves, and the likeliest of a few sorts of attack on the inhibitor. For each, the precursor was lowered into the layer from up to 32 starts, held with its bonds half made, and annealed. The lowest structures were climbed to saddles, or scanned along those bonds. Where the top was low, the precursor was also drawn back out by stages, to look for a higher point on its way in. DFT then converged the best path's top and its products, but didn't follow the path between them. A saddle has a negative curvature in DFT along the reacting bonds, and may have soft unstable motions besides. Where none was reached, the top is a structure that springs held, without the springs' energy, which can lie above or below the true saddle. Where the way in has a top too, the values are for the one whose free energy at 500 K is estimated to be higher, and each rate takes whichever is higher by its own method and temperature. A second learned potential also annealed some of the best structures, and its structure is used where DFT found that clearly lower. A lower pose or path, or another reaction altogether, may exist.", "states": "All of these are r²SCAN+rVV10's, unless a key names another method. An atom's number is its place in the cell, and a bonded neighbour is any atom within about 1.3 times the sum of the covalent radii, which at a saddle can be a mere contact. Energies count from the surface before the step, with any arriving gas far away. The dipole is the whole cell's, and is positive where its positive end is on top. The room above a site is the mean distance to the inhibitors' nearest heavy atom from points 1.5, 3 and 4.5 Å above it, each counted up to 6 Å. Positions are those of the precursor and the atoms that hold it, with the vacuum along +z.", "rates": "Rates are by transition-state theory, from each named method's energies on r²SCAN+rVV10's structures, with a value for each temperature. The spread is the range of the methods' logarithms. rev-vdW-DF2 and optB88-vdW are close kin, so their agreement shows little. Gases are ideal, with their translation, rigid rotation, symmetry number and spin. Estimated vibrations come from a rule of ours, which turns a gas's rigid motions into soft vibrations and is fitted to calculated ones, so their prefactors are only typical ones. On 919 calculated states, most of them outside that fit, it misses the free energy's thermal part by 12% on average (about 13-fold in a rate at 280 °C), and by far more with bulky ligands, so it's shifted to match a like calculated state where there is one. For a bulky precursor that is bonded or reacting on an insulator's layer, that shift instead comes from fits of ours to how tightly its structure is held, made on about 4,000 calculated states. With each face left out in turn, they miss those states' thermal part by 5% on average (about threefold in a rate at 250 °C). They're less sure in the most crowded states, and at a top that is no saddle. On a conductor's layer the same fits are used, and are less sure, since they were made on insulators. They're corrected there by half of their mean miss on the clean face, for that precursor or else for others. Every site is taken to cover 0.2 nm², to match the calculated one, to ignore its neighbours and to trap each molecule that strikes it while it's empty. Desorption follows from that by detailed balance. “At once” marks a constant over kT/h, about 10¹³ s⁻¹, where this theory fails and no spread is given. A reaction's rate is how fast an unreacted site is converted for good, if that were its only reaction. A product can fall back until its by-product leaves, or until a further step uses it up, which is assumed to take a second. Only the time that a site spends unreacted is counted, so a rate can exceed that step's. An H atom that splits off an arriving molecule on a metal is assumed not to return. The rate includes the wait for a molecule, so it can't exceed the collisions, and methods that all reach that limit may still differ on the barrier. Tunnelling, other conformers and a weakly bound molecule's free gliding are left out, so the spread isn't the whole error. These are single steps on an ideal face, and not rates of growth."}, "known_errors": ["This method's transition states missed our check against measurements: r²SCAN+rVV10 put 18 of 19, mostly of small molecules on silicon and metals, lower against the gas than experiments do, and was off by 0.38 eV on average (76% of their mean size, or 3.7 decades in a rate at 250 °C), and rev-vdW-DF2 by 0.30 eV (59%). A second check judged r²SCAN+rVV10's mean errors by pass marks that we fixed beforehand. Its measurements are mostly of small molecules, and its desorptions mostly of weakly bound ones, near 200 K. The 55 free-energy barriers to desorption from metals were 22% off, mostly too high, which passes, but is no better than guessing one value for all (rev-vdW-DF2 was 30% off, mostly too low, and misses). Without Au and Ag r²SCAN+rVV10's error is 32%, which would miss. The 31 on bare oxides and graphite were 18% off, which passes (rev-vdW-DF2 was 29% off, and misses). The 20 prefactors of desorption were 1.5 decades off, mostly too high, which only just passes, but is no better than guessing one value for all. The 16 free-energy barriers to a first reaction on metals were 26% off, mostly too low, which misses (rev-vdW-DF2 was 26% off, mostly too low, and misses). The 14 free-energy barriers to a layer's decomposition on metals were 51% off, mostly too high, which misses, and is no better than guessing one value for all (rev-vdW-DF2 was 50% off, and misses). The worst was four times too high, in a perfect layer that left its fragments no free site, and 3 more layers gave no value. The 10 chances that a precursor reacts at a collision were 4.2 decades off, too high in 8, which misses, and is no better than guessing one value for all (rev-vdW-DF2 was 4.0 decades off, too high in 8, and misses). About half of those references are our estimates from the dose that saturates a face, whereas the calculation is for its best site. The 12 chances that H₂ or CH₄ reacts at a collision with a metal were 1.6 decades off, too high in 12, which passes (rev-vdW-DF2 was 1.0 decades off, too high in 10, and passes). The 43 full layers' densities were 27% off, which misses. On metals the outcome was right for 42 of 43 molecules that react on heating, and 18 of 27 that leave whole, which misses. Another 5 of its slowest cases hadn't ended. No rate was checked for a precursor of Mo, Ru or Hf, on a native oxide, or for any precursor on a layer.", "The layer is one packing in a small periodic cell, on an ideal slab, and a missing molecule repeats in every cell. A real layer has a range of gaps, and boundaries and dirt, and can spread aside to make room. A co-reactant can also change it, as by hydrolysing a silane's remaining ligands. So these numbers don't say whether a real film grows. No barrier in a layer has been checked against a measurement.", "Forty cases on layers were searched again, from another seed and with twice the effort. In r²SCAN+rVV10, 76 bound states moved by 0.06 eV on average (5% of the binding), and three were lower by 0.2 to 0.9 eV. 126 reactions' tops moved by 0.15 eV (13% of their mean distance from the gas's level): 12 were lower by 0.2 to 1.3 eV, and 14 higher by 0.2 to 1.0. So the fastest rate at 250 °C moved over a hundredfold on 17 of 75 faces. Both searches share their potentials and their rules for sites, and can miss the same path.", "Outside the rates, energies are electronic ones, extrapolated to no smearing, with no zero-point, thermal or entropy terms and no spin–orbit coupling. They hold for this slab and coverage, and the slab's size wasn't varied for this case.", "These are calculated steps on ideal slabs, and no forecast of whether or where a film grows, even where the methods agree. A rule that we built on such steps called 22 of 50 published cases of selective deposition rightly (44%), where always saying “no selectivity” gets 25."], "on_the_full_layer": {"the_layer_alone": {"room_above_the_roomiest_site_Å": 2.7, "work_function_eV": 3.86, "dipole_e_Å": 0.81}, "binding": {"value": {"quantity": "adsorption energy of the whole precursor, which is negative where it binds", "eV": {"r²SCAN+rVV10": -0.75, "optB88-vdW": -0.99, "rev-vdW-DF2": -0.64}, "agreement": "The slab's 3 methods with dispersion agree on the sign, and span 0.35 eV, or 47% of r²SCAN+rVV10's value."}, "held_by": "no bond or hydrogen bond, going by distances", "shortest_distances_Å": {"its Hf to an inhibitor's H": 3.04}, "height_of_its_Hf_above_the_undisturbed_layer's_highest_heavy_atom_Å": 2.7, "bader_charge_of_the_bound_molecule_e": 0.01}, "reactions": [{"sort": "scission of its Hf–NMe₂ bond", "equation": "Hf(NMe₂)₄ → Hf(NMe₂)₃* + NMe₂*"}, {"sort": "scission of one of its C–H bonds", "equation": "Hf(NMe₂)₄ → C₈H₂₃HfN₄* + H*, by C–H scission"}], "not_searched": ["No attack on the inhibitor was searched, since none of the usual sorts suits it and this precursor."], "rates": {"celsius": [150, 250, 350], "gas_pressure_Pa": 10, "log10_collisions_with_a_site_per_second": [4.1, 4.1, 4.0], "the_whole_molecule": {"vibrations": "estimated", "entropy_of_adsorption_J_per_mol_K_at_250_C_and_1_bar": -215, "desorption": {"log10_prefactor_per_second_at_250_C": 19.1, "arrhenius_activation_energy_eV_at_250_C": {"r²SCAN+rVV10": 0.64, "optB88-vdW": 0.87}, "log10_rate_constant_per_second": {"r²SCAN+rVV10": [11.5, 13.0, "at once"], "rev-vdW-DF2": [12.8, "at once", "at once"], "optB88-vdW": [8.7, 10.7, 12.0], "spread": [4.1, null, null]}}, "log10_share_of_sites_taken_if_it_did_not_react": {"r²SCAN+rVV10": [-7.3, -8.9, -9.9], "rev-vdW-DF2": [-8.6, -9.9, -10.7], "optB88-vdW": [-4.6, -6.6, -8.0], "spread": [4.0, 3.3, 2.7]}}, "reactions": [{"equation": "Hf(NMe₂)₄ → Hf(NMe₂)₃* + NMe₂*"}, {"equation": "Hf(NMe₂)₄ → C₈H₂₃HfN₄* + H*, by C–H scission"}]}}, "on_the_layer_with_one_molecule_missing": {"the_layer_alone": {"room_above_the_roomiest_site_Å": 3.7, "work_function_eV": 4.01, "dipole_e_Å": 0.73}, "binding": {"value": {"quantity": "adsorption energy of the whole precursor, which is negative where it binds", "eV": {"r²SCAN+rVV10": -1.17, "optB88-vdW": -1.53, "rev-vdW-DF2": -1.09}, "agreement": "The slab's 3 methods with dispersion agree on the sign, and span 0.44 eV, or 38% of r²SCAN+rVV10's value."}, "held_by": "no bond or hydrogen bond, going by distances", "shortest_distances_Å": {"its Hf to an inhibitor's H": 3.09}, "height_of_its_Hf_above_the_undisturbed_layer's_highest_heavy_atom_Å": 0.1, "bader_charge_of_the_bound_molecule_e": 0.0}, "reactions": [{"sort": "scission of its Hf–NMe₂ bond", "equation": "Hf(NMe₂)₄ → Hf(NMe₂)₃* + NMe₂*", "outcome": "Its products didn't keep their bonds as DFT relaxed them."}, {"sort": "scission of one of its C–H bonds", "equation": "Hf(NMe₂)₄ → C₈H₂₃HfN₄* + H*, by C–H scission"}], "not_searched": ["No attack on the inhibitor was searched, since none of the usual sorts suits it and this precursor."], "rates": {"celsius": [150, 250, 350], "gas_pressure_Pa": 10, "log10_collisions_with_a_site_per_second": [4.1, 4.1, 4.0], "the_whole_molecule": {"vibrations": "estimated", "entropy_of_adsorption_J_per_mol_K_at_250_C_and_1_bar": -215, "desorption": {"log10_prefactor_per_second_at_250_C": 19.1, "arrhenius_activation_energy_eV_at_250_C": {"r²SCAN+rVV10": 1.06, "rev-vdW-DF2": 0.98, "optB88-vdW": 1.41}, "log10_rate_constant_per_second": {"r²SCAN+rVV10": [6.5, 8.9, 10.5], "rev-vdW-DF2": [7.4, 9.7, 11.2], "optB88-vdW": [2.2, 5.5, 7.7], "spread": [5.2, 4.2, 3.5]}}, "log10_share_of_sites_taken_if_it_did_not_react": {"r²SCAN+rVV10": [-2.4, -4.8, -6.5], "rev-vdW-DF2": [-3.3, -5.6, -7.1], "optB88-vdW": [0.0, -1.4, -3.6], "spread": [3.3, 4.2, 3.5]}}, "reactions": [{"equation": "Hf(NMe₂)₄ → C₈H₂₃HfN₄* + H*, by C–H scission"}]}}, "run_times": ["annealing of the layer with the learned potential PET-MAD and D3(BJ), 2 runs (125 to 147 atoms): 647 to 686 s each on 16 vCPUs (AMD EPYC, Intel Xeon).", "search for the precursor's poses on the layer with the learned potential PET-MAD and D3(BJ), 2 runs (162 to 184 atoms): 1,286 to 1,526 s each on 16 vCPUs (AMD EPYC).", "search for the precursor's reaction in the layer with the learned potential PET-MAD and D3(BJ), 4 runs (162 to 184 atoms): 3,091 to 5,925 s each on 16 vCPUs (AMD EPYC).", "r²SCAN+rVV10 relaxation of a molecule in the DFT code, with the learned potential PET-MAD choosing the steps (37 atoms): 169 s on 16 vCPUs (AMD EPYC).", "r²SCAN+rVV10 single point of a molecule in the DFT code, with a search for lower electronic states (37 atoms): 47 s on 16 vCPUs (AMD EPYC).", "r²SCAN+rVV10 relaxation, with the learned potential PET-MAD choosing the steps, 9 runs (125 to 184 atoms): 72 to 1,522 s each on 16 vCPUs (AMD EPYC, Intel Xeon).", "anneals by molecular dynamics, and relaxations with a learned potential, and not DFT, 4 runs (162 to 184 atoms): 99 to 184 s each on one shared H100.", "r²SCAN+rVV10 single point, with a search for lower electronic states, 8 runs (125 to 184 atoms): 759 to 1,298 s each on 16 vCPUs (AMD EPYC, Intel Xeon).", "r²SCAN+rVV10 held relaxation, with the learned potential PET-MAD choosing the steps, 2 runs (184 atoms): 642 to 790 s each on 16 vCPUs (Intel Xeon).", "rev-vdW-DF2 single point, with a search for lower electronic states, 8 runs (125 to 184 atoms): 477 to 1,528 s each on 16 vCPUs (AMD EPYC, Intel Xeon).", "optB88-vdW single point, with a search for lower electronic states, 8 runs (125 to 184 atoms): 263 to 769 s each on 16 vCPUs (AMD EPYC, Intel Xeon).", "rev-vdW-DF2 single point of a molecule in the DFT code, with a search for lower electronic states (37 atoms): 23 s on 16 vCPUs (AMD EPYC).", "optB88-vdW single point of a molecule in the DFT code, with a search for lower electronic states (37 atoms): 24 s on 16 vCPUs (AMD EPYC).", "r²SCAN+rVV10 search for a saddle in the DFT code, with the learned potential PET-MAD choosing the steps (162 atoms): 611 s on 16 vCPUs (Intel Xeon)."]}